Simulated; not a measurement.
{"formula": "Sc2ZrCo4Ge4", "space_group": "Immm", "property": "altermagnetism and spin splitting", "method": {"name": "r²SCAN", "program": "dft", "known_error": "Its classing of a given order agreed with a second analysis for all 137 antiferromagnets in our tests, so it is as sure as the calculated order and structure."}, "notes": ["The remaining notes are on the crystal's structure and ground state.", "r²SCAN puts the magnetic metals Cr, Fe and Co too low in energy beside many of their compounds, so one that has been made can seem unstable, most of all where that element is among its competing phases.", "r²SCAN can give a metal moments that are too large, or that the real one lacks, and can choose the wrong order."], "caution": "The crystal's structure or ground state is in some doubt; see the notes after the results.", "structure": {"cell": {"a": 3.925, "b": 6.541, "c": 12.913}, "sites": [["Sc", "4i", 0, 0, 0.3727], ["Zr", "2b", 0, 0.5, 0.5], ["Co", "8l", 0, 0.1884, 0.1761], ["Ge", "4g", 0, 0.302, 0], ["Ge", "4j", 0.5, 0, 0.2214]], "relaxed_in": "r²SCAN", "starting_structure": "a calculated one from the Open Quantum Materials Database"}, "values": {"is_altermagnet": false, "largest_spin_moment_within_a_sphere_μB": 1.32, "best_other_order_less_best_altermagnet_meV_per_magnetic_atom": -86}, "ground_state": {"method": "r²SCAN", "program": "dft", "energy_above_hull_meV_per_atom": 20, "magnetic_order": "antiferromagnetic"}, "notes_on_the_results": {"notes": ["In the calculated order, spins are parallel out to 2.46 Å, and opposed in half of the Co–Co pairs at 2.85 Å and in all at 3.92 Å. The real crystal's pattern can be another.", "It isn't an altermagnet, since a translation takes one spin's atoms to the other's, which makes the two spins' bands the same at every k-point. Of the orders that were searched, the best altermagnet lies 86 meV per Co higher. That compares the best order of each sort on the structure and k-points of the search's rougher runs, and so leaves out what each gains by relaxing.", "The remaining notes are on the crystal's structure and ground state.", "In its magnetic order, a distortion shifts atoms by up to 0.01 Å, which is averaged out in the structure that is given."]}}